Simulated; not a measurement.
{"formula": "CuInTe2", "space_group": "I-42d", "property": "relaxed structure and ground state", "method": {"name": "BEEF-vdW", "program": "VASP 6.6.1", "in_general": "The crystal is relaxed with density functional theory in VASP, a plane-wave PAW code, using BEEF-vdW, a nonlocal van der Waals functional that was trained on molecules, solids and surfaces, with spin. DFT starts from a learned potential's guess (PET-MAD or PET-OMat) where that lies near the starting structure, and from the starting structure too where the guess goes far. A few collinear magnetic orders are tried wherever a moment survives, and the relaxation keeps the starting symmetry unless such an order lowers it. All this is at 0 K, for perfectly ordered crystals, without zero-point energy, spin–orbit coupling or a Hubbard U. VASP gives the energies, forces and stresses, and our own optimiser moves the atoms and the cell, with the stress corrected for the finite cutoff."}, "structure": {"cell": {"a": 6.353, "c": 12.767}, "sites": [["Cu", "4a", 0, 0, 0], ["In", "4b", 0, 0, 0.5], ["Te", "8d", 0.2168, 0.25, 0.125]], "relaxed_in": "BEEF-vdW", "starting_structure": "a measured one from the Crystallography Open Database", "before_relaxation": {"space_group": "I-42d", "cell": {"a": 6.167, "c": 12.34}, "sites": [["Cu", "4a", 0, 0, 0], ["In", "4b", 0, 0, 0.5], ["Te", "8d", 0.225, 0.25, 0.125]]}}, "values": {"volume_Å3_per_atom": 32.2, "density_g_per_cm3": 5.59, "formation_energy_eV_per_atom": -0.271, "band_gap_eV": 0.0, "magnetic_order": "none"}, "measured": ["Measured at an unlisted temperature: a = 6.167 Å and c = 12.340 Å (Hahn et al., Zeitschrift für anorganische und allgemeine Chemie 271, 153, 1953; COD 1542207). The relaxed volume is 9.8% larger. In the measured cell, the relaxed fractional coordinates put every atom within 0.06 Å of its measured place."], "notes_on_the_results": {"notes": ["Relaxed CuInTe₂: space group I-42d, 8 atoms in the primitive cell, 32.20 Å³ per atom, 5.59 g/cm³", "Neighbours: Cu has 4 Te at 2.64 Å [CuTe₄ tetrahedron]. In has 4 Te at 2.88 Å [InTe₄ tetrahedron]. Te has 2 Cu at 2.64 Å and 2 In at 2.88 Å.", "Formation energy: −0.271 eV per atom, from fcc Cu (space group Fm-3m), tetragonal In (space group I4/mmm) and trigonal Te (space group P3_121).", "Magnetism: no moments. No lower state came from starting with parallel spins.", "Band gap (BEEF-vdW): none, or under 0.05 eV, as the valence and conduction bands touch or nearly do. The density of states at the Fermi level, averaged over about 0.1 eV, is under 0.02 per eV per atom."]}, "run_times": {"this_calculation": ["VASP, BEEF-vdW single point, 4 runs (8 atoms): from 39 s (16 k-points, spin-polarised, light settings) to 85 s (200 k-points) on 16 vCPUs (AMD EPYC), summing to 4.1 min.", "The learned potential PET-OMat, finite-difference Hessian to precondition DFT's relaxation (8 atoms): 10 s on 4 vCPUs (AMD EPYC).", "VASP, BEEF-vdW relaxation (8 atoms, 75 k-points, 3 steps): 2.6 min on 16 vCPUs (AMD EPYC).", "VASP, BEEF-vdW single point with band energies (8 atoms, 200 k-points, bands at 218 k-points): 6.1 min on 16 vCPUs (AMD EPYC).", "Together these used 3.4 vCPU-hours."]}}